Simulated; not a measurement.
{"material": "YGa₂ on β-Ga₂O₃(001)", "family": "contacts to zinc oxide and gallium oxide", "design": {"semiconductor": "beta-Ga2O3", "face": "(001)", "contact": "YGa2"}, "name": "YGa₂ on β-Ga₂O₃(001)", "semiconductor": "beta-Ga2O3", "semiconductor_face": "(001)", "contact": "YGa2", "contact_structure": "relaxed from COD 1523117", "contact_space_group": "P6/mmm", "spin": "none, so any magnetic order is left out", "terminating_element": null, "segregated_element": null, "method": "Periodic cells of alternating semiconductor and contact, each with two interfaces and its own orientation of the contact, which takes the strain. The learned potential PET-MAD chose each cell's endings and arrangement. The DFT code then relaxed all but the semiconductor's middle in r²SCAN (PAW, 480 eV). A barrier joins r²SCAN's Fermi level to the bulk's HSE06 band edges through the electrostatic potential in that middle. It and the interface energy are means of the cell's two interfaces. The interface energy is against the bulk semiconductor and the strained contact, whose strain energy is the learned potential's, at the chemical potentials given, which are in the middle of any range that is left free, and against the pure element for any added atoms. That with no reservoir has each cell at the potentials that favour it least, of those that the two crystals allow. A relaxation has settled once its forces are under 0.12 eV/Å and the next step promises under 0.03 eV, or once they are under 0.35 eV/Å and two steps have gained under 0.03 eV.", "check_against_measurements": {"summary": "This method failed its comparison with measurements on such contacts. Against published electron barriers of 28 contacts on ZnO and β-Ga₂O₃, it was 0.57 eV off (root mean square), and 0.28 eV too low on average. The difference between two contacts was 0.75 eV off, which is worse than the 0.25 eV of predicting none, as it makes barriers vary with the metal far more than measured ones do. Compounds and interface energies are unchecked. That comparison came before the search was made to favour stoichiometric faces, and a rerun of most of its cases was still worse than predicting none. The calculated gaps of ZnO and β-Ga₂O₃ are only 2.50 and 4.19 eV, against a measured 3.35 (as quoted in Allen's thesis, University of Canterbury, 2008) and 4.88 (as quoted by Mock et al., Physical Review B 96, 245205, 2017), so hole barriers are probably too low. So these values are this method's, and aren't known to be a real contact's.", "properties": {}}, "notes": ["every interface is clean and at 0 K; the search lets the outer 3 to 4 Å of each crystal mix, which for a reactive metal can take up most or all of the contact, as that may be only 11 Å thick", "the search is short and can miss the lowest arrangement, and the barriers have no image lowering or band bending", "the k-mesh is shifted to leave out the zone's centre, so states at a band's very edge aren't sampled; a negative barrier means that the Fermi level lies in the band, and its size is rough", "in choosing the cells, any more or less O than a stoichiometric face has was priced at whichever end of the semiconductor's range of chemical potentials favours it least"], "caution": "Some of these results are doubtful; see the notes after them.", "electron_barrier_eV": 0.16, "hole_barrier_eV": 4.03, "hse06_band_gap_eV": 4.19, "interface_energy_J_per_m2": -0.9, "interface_energy_with_no_reservoir_J_per_m2": 0.28, "values_are": "means over the cells", "cells_without_a_result": 0, "barrier_standard_error_eV": 0.27, "barrier_standard_error_is": "from the 0.27 eV by which such a contact's cells usually scatter", "chemical_potentials_against_the_elements_eV": {"Ga": -0.59, "O": -3.09, "Y": -1.18}, "cells": [{"contact_face": "(10-10)", "contact_strains_percent": [4.5, 3.2], "area_angstrom2": 74.5, "formula": "Ga96O106Y22", "electron_barrier_eV": 0.16, "hole_barrier_eV": 4.03, "interface_energy_J_per_m2": -0.9, "rough_electron_barriers_at_the_semiconductors_upper_and_lower_faces_from_the_field_in_its_middle_eV": [-0.04, 0.37], "k_mesh": [4, 2, 1], "largest_force_eV_per_angstrom": 0.222, "relaxation_settled": false, "thickest_mixed_layer_angstrom": 3.2, "contact_atoms": 54, "contact_atoms_over_3.6_angstrom_from_the_semiconductors": 31, "structure_from_the_learned_potential": {"lattice_angstrom": [[-6.077, 0.0, 0.0], [0.0, -12.256, 0.0], [-0.377, 2.227, 40.986]], "species": ["Ga", "Ga", "Ga", "Ga", "Ga", "Ga", "Ga", "Ga", "O", "Y", "Y", "Y", "O", "Y", "O", "Ga", "O", "O", "O", "O", "O", "O", "Y", "O", "Ga", "Ga", "O", "Ga", "O", "O", "Ga", "Ga", "Ga", "Ga", "O", "O", "O", "O", "O", "O", "O", "O", "Ga", "Ga", "Ga", "Ga", "O", "O", "O", "O", "Ga", "Ga", "Ga", "Ga", "O", "O", "O", "O", "O", "O", "O", "O", "Ga", "Ga", "Ga", "Ga", "O", "O", "O", "O", "Ga", "Ga", "Ga", "Ga", "O", "O", "O", "O", "O", "O", "O", "O", "Ga", "Ga", "Ga", "Ga", "O", "O", "O", "O", "Ga", "Ga", "Ga", "Ga", "O", "O", "O", "O", "O", "O", "O", "O", "Ga", "Ga", "Ga", "Ga", "O", "O", "O", "O", "Ga", "Ga", "Ga", "Ga", "O", "O", "O", "O", "O", "O", "O", "O", "Ga", "Ga", "Ga", "Ga", "O", "O", "O", "O", "Ga", "Ga", "Ga", "Ga", "O", "O", "O", "O", "O", "O", "O", "O", "Ga", "Ga", "Ga", "Ga", "O", "O", "O", "O", "Ga", "Ga", "Ga", "Ga", "O", "O", "O", "O", "O", "O", "O", "O", "Ga", "Ga", "Ga", "O", "O", "Ga", "O", "Ga", "Ga", "Ga", "Ga", "O", "O", "O", "O", "O", "O", "O", "O", "Y", "O", "Y", "Y", "Y", "Y", "O", "Ga", "Ga", "Ga", "Ga", "Ga", "Ga", "Ga", "Ga", "Y", "Y", "Y", "Y", "Ga", "Ga", "Ga", "Ga", "Ga", "Ga", "Ga", "Ga", "Y", "Y", "Y", "Y", "Ga", "Ga", "Ga", "Ga", "Ga", "Ga", "Ga", "Ga", "Y", "Y", "Y", "Y"], "cartesian_positions_angstrom": [[-0.263, -2.341, -15.632], [-3.277, -5.651, -15.472], [-0.09, -8.496, -15.429], [-4.383, -10.484, -15.106], [-4.308, -0.716, -14.933], [-1.972, -10.038, -14.774], [-1.364, -4.4, -14.44], [-5.431, -6.344, -14.239], [-1.208, -11.371, -13.729], [-4.495, -3.453, -13.442], [-1.796, -1.06, -12.965], [-2.962, -7.581, -12.743], [-0.002, -2.208, -12.612], [-5.926, -10.518, -12.212], [-1.4, -8.872, -11.955], [-0.98, -5.092, -11.964], [-3.285, -2.32, -11.898], [-4.468, -8.802, -11.872], [-2.504, -6.112, -11.157], [-1.389, -12.196, -10.884], [-4.696, -12.091, -10.75], [-5.984, -6.094, -10.714], [-5.399, -2.085, -10.607], [-1.158, -3.85, -10.343], [-2.713, -2.945, -10.199], [-1.517, -8.927, -10.124], [-4.279, -3.924, -10.119], [-4.463, -8.928, -10.043], [-6.037, -9.925, -9.902], [-2.984, -9.981, -9.772], [-3.004, -11.899, -9.753], [-4.611, -5.625, -9.491], [-1.43, -5.776, -9.488], [-0.0, -11.772, -9.325], [-3.065, -1.493, -9.049], [-4.468, -7.522, -8.874], [-1.491, -7.614, -8.831], [-0.037, -1.387, -8.723], [-2.98, -5.503, -8.245], [-1.556, -11.64, -8.139], [-4.531, -11.654, -8.091], [-6.06, -5.523, -8.112], [-1.516, -1.274, -7.425], [-3.023, -7.408, -7.409], [-4.589, -1.267, -7.384], [-6.063, -7.415, -7.37], [-1.543, -3.217, -7.292], [-4.557, -3.208, -7.234], [-6.062, -9.331, -7.179], [-3.04, -9.296, -7.109], [-3.044, -4.18, -6.836], [-1.528, -10.306, -6.809], [-0.014, -4.138, -6.818], [-4.539, -10.321, -6.788], [-4.54, -7.026, -6.281], [-3.038, -0.982, -6.306], [-1.514, -7.029, -6.277], [-0.02, -0.925, -6.243], [-4.556, -10.782, -5.038], [-3.039, -4.639, -5.076], [-1.519, -10.772, -5.054], [-0.006, -4.619, -5.065], [-4.557, -7.505, -4.484], [-3.038, -1.377, -4.484], [-1.519, -7.505, -4.484], [0.0, -1.377, -4.484], [-4.557, -2.371, -4.196], [-3.038, -8.498, -4.196], [-1.519, -2.371, -4.196], [0.0, -8.498, -4.196], [-4.557, -4.28, -3.866], [-3.038, -10.408, -3.866], [-1.519, -4.28, -3.866], [0.0, -10.408, -3.866], [-4.557, -6.171, -3.178], [-3.038, -0.043, -3.178], [-1.519, -6.171, -3.178], [0.0, -0.043, -3.178], [-4.557, -10.242, -2.462], [-3.038, -4.115, -2.462], [-1.519, -10.242, -2.462], [0.0, -4.115, -2.462], [-4.557, -12.133, -1.775], [-3.038, -6.005, -1.775], [-1.519, -12.133, -1.775], [0.0, -6.005, -1.775], [-4.557, -1.787, -1.445], [-3.038, -7.915, -1.445], [-1.519, -1.787, -1.445], [0.0, -7.915, -1.445], [-4.557, -8.908, -1.156], [-3.038, -2.78, -1.156], [-1.519, -8.908, -1.156], [0.0, -2.78, -1.156], [-4.557, -5.652, -0.616], [-3.038, -11.78, -0.616], [-1.519, -5.652, -0.616], [0.0, -11.78, -0.616], [-4.557, -9.376, 0.616], [-3.038, -3.248, 0.616], [-1.519, -9.376, 0.616], [0.0, -3.248, 0.616], [-4.557, -6.119, 1.156], [-3.038, -12.247, 1.156], [-1.519, -6.119, 1.156], [0.0, -12.247, 1.156], [-4.557, -0.985, 1.445], [-3.038, -7.113, 1.445], [-1.519, -0.985, 1.445], [0.0, -7.113, 1.445], [-4.557, -2.894, 1.775], [-3.038, -9.022, 1.775], [-1.519, -2.894, 1.775], [0.0, -9.022, 1.775], [-4.557, -4.785, 2.462], [-3.038, -10.913, 2.462], [-1.519, -4.785, 2.462], [0.0, -10.913, 2.462], [-4.557, -8.857, 3.178], [-3.038, -2.729, 3.178], [-1.519, -8.857, 3.178], [0.0, -2.729, 3.178], [-4.557, -10.747, 3.866], [-3.038, -4.619, 3.866], [-1.519, -10.747, 3.866], [0.0, -4.619, 3.866], [-4.557, -0.401, 4.196], [-3.038, -6.529, 4.196], [-1.519, -0.401, 4.196], [0.0, -6.529, 4.196], [-4.557, -7.522, 4.484], [-3.038, -1.394, 4.484], [-1.519, -7.522, 4.484], [0.0, -1.394, 4.484], [-4.557, -4.238, 5.06], [-3.031, -10.397, 5.06], [-1.519, -4.238, 5.023], [-0.006, -10.411, 5.064], [-4.554, -8.018, 6.262], [-3.055, -1.806, 6.297], [-1.506, -7.984, 6.278], [0.007, -1.812, 6.281], [-1.529, -4.763, 6.751], [-4.546, -4.716, 6.818], [-3.026, -10.84, 6.822], [-6.077, -10.854, 6.828], [-3.042, -5.738, 7.1], [-4.544, -11.828, 7.193], [0.003, -5.71, 7.162], [-1.524, -11.831, 7.274], [-1.532, -1.49, 7.381], [-3.029, -7.655, 7.392], [-4.552, -1.478, 7.428], [-6.063, -7.647, 7.405], [-1.544, -3.369, 7.998], [-6.071, -9.521, 8.15], [-2.993, -9.525, 8.162], [-4.562, -3.36, 8.171], [-4.509, -7.461, 8.787], [-6.039, -1.326, 8.841], [-1.504, -7.455, 8.882], [-3.011, -1.38, 9.039], [-0.096, -3.252, 9.194], [-4.533, -9.366, 9.447], [-1.487, -9.254, 9.716], [-2.996, -5.077, 9.735], [-5.962, -5.127, 9.832], [-2.98, -3.164, 9.862], [-4.501, -11.245, 9.91], [-4.434, -6.156, 10.058], [-1.497, -6.082, 10.083], [-5.965, -0.054, 10.159], [-2.967, -12.186, 10.206], [-1.391, -11.189, 10.235], [-1.259, -3.064, 10.675], [-5.969, -8.873, 10.725], [-3.098, -8.991, 10.788], [-4.251, -3.098, 11.316], [-5.905, -0.631, 11.91], [-1.46, -5.928, 11.917], [-4.508, -6.294, 11.927], [-6.068, -4.304, 11.99], [-2.922, -0.298, 12.017], [-4.569, -8.6, 12.366], [-4.252, -1.605, 12.959], [-1.162, -11.541, 12.9], [-2.984, -5.506, 13.336], [-5.473, -10.325, 13.322], [-1.419, -2.709, 14.423], [-2.316, -8.035, 14.634], [-5.465, -4.436, 14.89], [-4.96, -11.135, 14.957], [-0.7, -6.461, 15.717], [-0.616, -0.545, 15.671], [-3.392, -3.475, 15.865], [-3.648, -9.427, 16.061], [-0.624, -3.341, 17.368], [-3.616, -0.26, 17.186], [-0.661, -9.409, 17.237], [-3.758, -6.429, 17.158], [-0.615, -0.252, 18.147], [-3.676, -9.463, 18.442], [-0.703, -6.385, 18.234], [-3.706, -3.26, 18.271], [-2.103, -1.793, 19.432], [-5.215, -11.024, 19.493], [-2.127, -7.939, 19.563], [-5.121, -4.955, 19.431], [-2.15, -4.887, 20.639], [-5.143, -1.765, 20.636], [-2.154, -10.998, 20.702], [-5.2, -7.954, 20.752], [-2.138, -1.796, 21.806], [-5.163, -10.943, 21.925], [-2.206, -7.982, 22.0], [-5.146, -4.87, 21.823], [-3.636, -3.317, 23.033], [-0.563, -0.342, 22.961], [-3.742, -9.507, 23.53], [-0.678, -6.293, 23.044], [-3.585, -6.227, 24.096], [-0.572, -3.31, 23.974], [-3.549, -0.388, 24.131], [-0.721, -9.561, 24.115]]}, "structure_relaxed_in_r2scan": {"lattice_angstrom": [[-6.077, 0.0, 0.0], [0.0, -12.256, 0.0], [-0.017, 1.897, 40.904]], "species": ["Ga", "Ga", "Ga", "Ga", "Ga", "Ga", "Ga", "Ga", "O", "Y", "Y", "Y", "O", "Y", "O", "Ga", "O", "O", "O", "O", "O", "O", "Y", "O", "Ga", "Ga", "O", "Ga", "O", "O", "Ga", "Ga", "Ga", "Ga", "O", "O", "O", "O", "O", "O", "O", "O", "Ga", "Ga", "Ga", "Ga", "O", "O", "O", "O", "Ga", "Ga", "Ga", "Ga", "O", "O", "O", "O", "O", "O", "O", "O", "Ga", "Ga", "Ga", "Ga", "O", "O", "O", "O", "Ga", "Ga", "Ga", "Ga", "O", "O", "O", "O", "O", "O", "O", "O", "Ga", "Ga", "Ga", "Ga", "O", "O", "O", "O", "Ga", "Ga", "Ga", "Ga", "O", "O", "O", "O", "O", "O", "O", "O", "Ga", "Ga", "Ga", "Ga", "O", "O", "O", "O", "Ga", "Ga", "Ga", "Ga", "O", "O", "O", "O", "O", "O", "O", "O", "Ga", "Ga", "Ga", "Ga", "O", "O", "O", "O", "Ga", "Ga", "Ga", "Ga", "O", "O", "O", "O", "O", "O", "O", "O", "Ga", "Ga", "Ga", "Ga", "O", "O", "O", "O", "Ga", "Ga", "Ga", "Ga", "O", "O", "O", "O", "O", "O", "O", "O", "Ga", "Ga", "Ga", "O", "O", "Ga", "O", "Ga", "Ga", "Ga", "Ga", "O", "O", "O", "O", "O", "O", "O", "O", "Y", "O", "Y", "Y", "Y", "Y", "O", "Ga", "Ga", "Ga", "Ga", "Ga", "Ga", "Ga", "Ga", "Y", "Y", "Y", "Y", "Ga", "Ga", "Ga", "Ga", "Ga", "Ga", "Ga", "Ga", "Y", "Y", "Y", "Y", "Ga", "Ga", "Ga", "Ga", "Ga", "Ga", "Ga", "Ga", "Y", "Y", "Y", "Y"], "cartesian_positions_angstrom": [[-0.456, -2.278, -15.606], [-3.258, -5.498, -15.552], [-0.123, -8.54, -15.454], [-4.411, -10.437, -15.206], [-4.335, -0.643, -15.001], [-2.083, -9.821, -14.623], [-1.366, -4.488, -14.359], [-5.302, -6.346, -14.5], [-1.272, -11.285, -13.764], [-4.535, -3.244, -13.519], [-1.814, -1.002, -12.976], [-3.029, -7.392, -12.579], [-0.001, -2.061, -12.574], [-6.015, -10.419, -12.205], [-1.462, -8.754, -11.891], [-0.086, -5.469, -12.356], [-3.289, -2.298, -11.898], [-4.513, -8.77, -11.854], [-2.913, -6.305, -10.705], [-1.45, -12.129, -10.877], [-4.747, -12.097, -10.726], [-6.005, -6.218, -10.674], [-5.498, -2.22, -10.543], [-1.179, -3.817, -10.128], [-2.74, -2.96, -10.22], [-1.565, -8.873, -10.06], [-4.296, -3.946, -10.057], [-4.504, -8.923, -10.024], [-6.089, -9.904, -9.893], [-3.02, -9.965, -9.752], [-3.064, -11.893, -9.759], [-4.437, -5.748, -9.583], [-1.417, -5.674, -9.554], [-0.04, -11.768, -9.359], [-3.07, -1.481, -9.014], [-4.51, -7.589, -8.768], [-1.477, -7.589, -8.755], [-0.048, -1.358, -8.692], [-2.975, -5.506, -8.143], [-1.562, -11.622, -8.116], [-4.562, -11.63, -8.071], [-6.029, -5.519, -8.124], [-1.542, -1.26, -7.434], [-2.998, -7.373, -7.389], [-4.606, -1.234, -7.383], [-6.049, -7.375, -7.397], [-1.544, -3.182, -7.171], [-4.568, -3.168, -7.16], [-6.063, -9.311, -7.102], [-3.026, -9.276, -7.036], [-3.058, -4.167, -6.827], [-1.518, -10.296, -6.801], [-0.014, -4.161, -6.85], [-4.535, -10.295, -6.787], [-4.534, -7.014, -6.244], [-3.053, -0.944, -6.282], [-1.489, -7.011, -6.237], [-0.035, -0.888, -6.221], [-4.554, -10.767, -5.014], [-3.043, -4.612, -5.04], [-1.519, -10.762, -5.023], [-0.002, -4.596, -5.049], [-4.557, -7.505, -4.484], [-3.038, -1.377, -4.484], [-1.519, -7.505, -4.484], [0.0, -1.377, -4.484], [-4.557, -2.371, -4.196], [-3.038, -8.498, -4.196], [-1.519, -2.371, -4.196], [0.0, -8.498, -4.196], [-4.557, -4.28, -3.866], [-3.038, -10.408, -3.866], [-1.519, -4.28, -3.866], [0.0, -10.408, -3.866], [-4.557, -6.171, -3.178], [-3.038, -0.043, -3.178], [-1.519, -6.171, -3.178], [0.0, -0.043, -3.178], [-4.557, -10.242, -2.462], [-3.038, -4.115, -2.462], [-1.519, -10.242, -2.462], [0.0, -4.115, -2.462], [-4.557, -12.133, -1.775], [-3.038, -6.005, -1.775], [-1.519, -12.133, -1.775], [0.0, -6.005, -1.775], [-4.557, -1.787, -1.445], [-3.038, -7.915, -1.445], [-1.519, -1.787, -1.445], [0.0, -7.915, -1.445], [-4.557, -8.908, -1.156], [-3.038, -2.78, -1.156], [-1.519, -8.908, -1.156], [0.0, -2.78, -1.156], [-4.557, -5.652, -0.616], [-3.038, -11.78, -0.616], [-1.519, -5.652, -0.616], [0.0, -11.78, -0.616], [-4.557, -9.376, 0.616], [-3.038, -3.248, 0.616], [-1.519, -9.376, 0.616], [0.0, -3.248, 0.616], [-4.557, -6.119, 1.156], [-3.038, -12.247, 1.156], [-1.519, -6.119, 1.156], [0.0, -12.247, 1.156], [-4.557, -0.985, 1.445], [-3.038, -7.113, 1.445], [-1.519, -0.985, 1.445], [0.0, -7.113, 1.445], [-4.557, -2.894, 1.775], [-3.038, -9.022, 1.775], [-1.519, -2.894, 1.775], [0.0, -9.022, 1.775], [-4.557, -4.785, 2.462], [-3.038, -10.913, 2.462], [-1.519, -4.785, 2.462], [0.0, -10.913, 2.462], [-4.557, -8.857, 3.178], [-3.038, -2.729, 3.178], [-1.519, -8.857, 3.178], [0.0, -2.729, 3.178], [-4.557, -10.747, 3.866], [-3.038, -4.619, 3.866], [-1.519, -10.747, 3.866], [0.0, -4.619, 3.866], [-4.557, -0.401, 4.196], [-3.038, -6.529, 4.196], [-1.519, -0.401, 4.196], [0.0, -6.529, 4.196], [-4.557, -7.522, 4.484], [-3.038, -1.394, 4.484], [-1.519, -7.522, 4.484], [0.0, -1.394, 4.484], [-4.56, -4.267, 5.039], [-3.035, -10.411, 5.036], [-1.518, -4.258, 5.014], [-0.005, -10.419, 5.033], [-4.558, -8.024, 6.237], [-3.047, -1.834, 6.269], [-1.525, -8.002, 6.255], [0.001, -1.825, 6.264], [-1.523, -4.74, 6.778], [-4.56, -4.736, 6.82], [-3.036, -10.856, 6.815], [-6.085, -10.877, 6.81], [-3.039, -5.747, 7.043], [-4.553, -11.854, 7.118], [-0.009, -5.744, 7.093], [-1.53, -11.855, 7.176], [-1.531, -1.518, 7.412], [-3.046, -7.666, 7.401], [-4.554, -1.497, 7.425], [-6.083, -7.678, 7.393], [-1.518, -3.384, 8.047], [-6.083, -9.537, 8.086], [-3.04, -9.544, 8.134], [-4.58, -3.371, 8.122], [-4.574, -7.48, 8.751], [-6.092, -1.305, 8.836], [-1.573, -7.488, 8.844], [-3.05, -1.355, 8.92], [-0.031, -3.174, 9.403], [-4.613, -9.39, 9.42], [-1.609, -9.273, 9.75], [-3.137, -5.14, 9.695], [-6.078, -5.168, 9.808], [-3.056, -3.222, 9.667], [-4.574, -11.264, 9.885], [-4.569, -6.211, 10.068], [-1.613, -6.088, 10.026], [-6.066, -0.017, 10.186], [-3.038, -12.219, 10.174], [-1.5, -11.192, 10.121], [-1.455, -3.122, 10.674], [-6.062, -8.908, 10.674], [-3.228, -8.988, 10.755], [-4.631, -3.038, 10.874], [-6.016, -0.655, 11.894], [-1.622, -5.993, 11.86], [-4.663, -6.399, 11.912], [-6.242, -4.426, 12.015], [-2.975, -0.418, 11.945], [-4.747, -8.733, 12.38], [-4.383, -1.74, 12.805], [-1.318, -11.74, 13.131], [-3.104, -5.728, 13.356], [-5.598, -10.482, 13.306], [-1.363, -2.727, 14.418], [-2.061, -8.219, 14.472], [-5.315, -4.272, 14.744], [-4.747, -11.434, 14.726], [-0.768, -6.288, 15.592], [-0.45, -0.659, 15.711], [-3.084, -3.918, 15.83], [-3.224, -9.843, 15.828], [-0.409, -3.539, 17.318], [-3.393, -0.553, 17.015], [-0.372, -9.696, 17.031], [-3.494, -6.717, 17.123], [-0.322, -0.566, 18.16], [-3.444, -9.698, 18.242], [-0.359, -6.746, 18.092], [-3.482, -3.522, 18.208], [-1.92, -2.007, 19.354], [-4.97, -11.232, 19.39], [-1.892, -8.212, 19.425], [-4.927, -5.192, 19.344], [-1.904, -5.178, 20.555], [-4.89, -1.99, 20.552], [-1.944, -11.243, 20.593], [-4.936, -8.213, 20.615], [-1.904, -1.992, 21.724], [-4.994, -11.136, 21.827], [-1.964, -8.24, 21.897], [-4.866, -5.196, 21.738], [-3.394, -3.565, 22.884], [-0.288, -0.61, 22.894], [-3.508, -9.777, 23.35], [-0.448, -6.538, 22.957], [-3.284, -6.45, 24.019], [-0.314, -3.539, 23.867], [-3.324, -0.629, 23.955], [-0.608, -9.805, 24.243]]}}], "notes_on_the_results": {"notes": ["in cell 1 one or more of the contact's atoms have at least four O neighbours, as in their oxide, which the mixed layer's thickness can miss; the barrier is that of this reacted interface", "the relaxation of cell 1 stopped before it had settled, so those values aren't a fully relaxed interface's", "at electron barriers under 0.31 eV the Fermi level is inside r²SCAN's own conduction band, whose electrons may hold the barrier up", "in its cell the two crystals have mixed, so the interface isn't abrupt: the barrier there is that of the mixed layer found, and not of the contact's own crystal and face, and the interface energy includes the heat of that reaction, as far as this thin cell and short search let it go", "the search could add or remove atoms at the chemical potentials given, as if from a reservoir, and the interface energy includes what that gained; had the two crystals been their only source, with pure elements left over, the same cells would give 0.28 J/m², or less if those elements reacted in turn", "the valence edge is the highest level on the k-mesh, without spin–orbit coupling, so the gap and the hole barrier may be a little over this method's converged values"]}, "run_times": ["structure search with the learned potential PET-MAD (224 atoms): 1,257 s on 16 vCPUs (AMD EPYC).", "r²SCAN relaxation (224 atoms): 2,232 s on 16 vCPUs (Intel Xeon).", "r²SCAN single point (224 atoms): 689 s on 16 vCPUs (AMD EPYC)."]}